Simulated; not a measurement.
{"formula": "In2Hf3S6", "space_group": "C2/m", "property": "electric field gradients and quadrupole couplings", "method": {"name": "r²SCAN", "program": "dft", "known_error": "In our tests on 74 crystals, 83 quadrupole couplings of various elements lay typically 10% from the measured ones, and within 25% four times in five, though small ones can be far off."}, "notes": ["The gradients are for atoms at rest. Vzz is the tensor's principal value of largest size. A coupling is the size of eQVzz/h, for the isotope's tabulated quadrupole moment Q (Stone, IAEA, INDC(NDS)-0833, 2021). A site's number counts its element's sites in the structure's order.", "Spin–orbit coupling is left out, which can move the gradients at and beside In and Hf. In our tests it moved some heavy elements' by next to nothing, and Bi's in Bi₂Se₃ by over half."], "caution": "The crystal's structure or ground state is in some doubt; see the notes after the results.", "structure": {"cell": {"a": 6.203, "b": 10.811, "c": 9.348, "beta": 117.36}, "sites": [["In", "4g", 0, 0.2184, 0], ["Hf", "2c", 0, 0, 0.5], ["Hf", "4h", 0, 0.3352, 0.5], ["S", "4i", 0.2074, 0, 0.3195], ["S", "8j", 0.2888, 0.1667, 0.6783]], "relaxed_in": "r²SCAN", "starting_structure": "a calculated one from the Alexandria database"}, "values": {"sites": {"In": {"Vzz_1e21_V_per_m2": -21.2, "asymmetry": 0.2, "Vzz_axis": "along a", "isotope": "115In", "quadrupole_coupling_size_MHz": 396, "highest_NQR_line_MHz": 65.7}, "Hf1": {"Vzz_1e21_V_per_m2": -6.24, "asymmetry": 0.32, "isotope": "177Hf", "quadrupole_coupling_size_MHz": 509, "highest_NQR_line_MHz": 108}, "Hf2": {"Vzz_1e21_V_per_m2": -4.88, "asymmetry": 0.04, "isotope": "177Hf", "quadrupole_coupling_size_MHz": 398, "highest_NQR_line_MHz": 85.3}, "S1": {"Vzz_1e21_V_per_m2": -1.04, "asymmetry": 0.76, "isotope": "33S", "quadrupole_coupling_size_MHz": 1.75, "highest_NQR_line_MHz": 0.958}, "S2": {"Vzz_1e21_V_per_m2": 1.9, "asymmetry": 0.19, "isotope": "33S", "quadrupole_coupling_size_MHz": 3.18, "highest_NQR_line_MHz": 1.6}}}, "ground_state": {"method": "r²SCAN", "program": "dft", "energy_above_hull_meV_per_atom": 54, "magnetic_order": "none"}, "notes_on_the_results": {"notes": ["By Löwdin's projections, In's p orbital along the axis of Vzz holds 0.65 electrons, and the two across it 0.31 each on average. These counts move charge from anions to cations, so they compare only between sites with like neighbours, and to about 0.03 electron. In our tests such counts followed large changes of a gradient, but not always those of about 10%.", "At Hf1, Hf2, S1 and S2, a coarser mesh of k-points may change the gradient by up to a quarter, or by 0.04 × 10²¹ V/m² where it is small.", "The remaining notes are on the crystal's structure and ground state.", "The crystal's relaxation moved far from the starting structure."]}, "run_times": {"this_property": ["r²SCAN single point with electric field gradients, 2 runs (11 atoms): 18 s (640 k-points) and 20 s (360 k-points) on 16 vCPUs.", "r²SCAN single point (11 atoms, 360 k-points): 18 s on 16 vCPUs (AMD EPYC).", "Together these used 15 vCPU-minutes."]}}